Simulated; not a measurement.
{"formula": "Ag2InSn", "space_group": "P4/mmm", "property": "optical response and colour of a metal", "method": {"name": "r²SCAN", "program": "dft", "known_error": "In our tests on 21 metals, its reflectance near 633 nm missed the measured one by 4 percentage points in the median, but by 19 to 28 in copper, TiN and AuAl₂, and in an earlier test by 38 in VN."}, "notes": ["The spectrum is that of independent particles, without local fields or spin–orbit coupling. The free electrons' damping isn't calculated, but taken as 0.1 eV. The transitions between bands are smeared by 0.1 eV, and their lifetimes, which would smooth peaks and dips, are left out.", "A reflectance is a flat surface's at normal incidence, and the colour is that of its mirror reflection in daylight. They and ε are means over polarisations. The film is free-standing and has that mean ε, and the sunlight is AM1.5G. The sphere is far smaller than the wavelength, and a value for a range is a mean over photon energy. The dip is the lowest clear local minimum from 390 to 750 nm, and its place is only rough.", "r²SCAN puts the filled d bands of Ag too high, so any transitions from them begin too low, in a true metal by some tenths of an eV.", "The lowest plasmon is taken as the first energy at which ε₁ rises through zero with an ε₂ under 2, or under 5 if that zero is sharp. The strongest peak of energy loss can lie far higher. Over 8 eV ε₁ often grazes zero, so the plasmon can be many eV wide, and another zero could have counted. Its energy hasn't been tested against measurement.", "The remaining notes are on the crystal's structure and ground state.", "r²SCAN puts grey tin, the reference for Sn, about 0.1 eV per atom too far below white tin, the metal (against the real difference in Mehl et al., arXiv:2010.07168). So a metal's formation energy can be about 0.1 eV too high for each Sn atom, as our fit to measured intermetallics also finds, with a wide scatter. That changes its energy above the hull only where elemental Sn is a competing phase."], "values": {"unscreened_plasma_energy_of_free_electrons_eV": 8.53, "least_unscreened_plasma_energy_over_polarisations_eV": 7.97, "polarisation_of_plasmon_and_onset": "none, as they are those of the mean ε", "lowest_plasmon_eV": 11.62, "interband_onset_eV": null, "reflectance_percent": {"450 nm": 72, "550 nm": 71, "633 nm": 77, "650 nm": 78}, "permittivity_at_633_nm": {"ε1": -23, "ε2": 15}, "dip_in_reflectance": {"wavelength_nm": 510, "reflectance_percent": 69}, "interband_ε2": {"0.5 eV": 57, "0.75 eV": 28, "1 eV": 25, "1.25 eV": 23, "1.5 eV": 21, "2 eV": 13, "3 eV": 11, "5 eV": 3.3}, "plasmonic_quality_−ε1/ε2_at_633_nm": 1.5, "colour_CIELAB": {"L*": 88, "a*": 4, "b*": 0, "C*": 4}, "sunlight_absorbed_by_an_opaque_piece_percent": 19, "daylight_through_a_10_nm_film_percent": 25, "width_of_hyperbolic_range_eV": 0.0, "absorption_of_a_small_sphere_in_water_um2_per_um3": {"400 to 700 nm": 12, "700 to 1350 nm": 2.1}, "mean_interband_ε2_from_800_to_2500_nm": 27}, "structure": {"cell": {"a": 4.395, "c": 4.362}, "sites": [["Ag", "2e", 0, 0.5, 0.5], ["In", "1a", 0, 0, 0], ["Sn", "1c", 0.5, 0.5, 0]], "relaxed_in": "r²SCAN", "starting_structure": "a calculated one from the Alexandria database"}, "ground_state": {"method": "r²SCAN", "program": "dft", "energy_above_hull_meV_per_atom": 134, "magnetic_order": "none"}, "notes_on_the_results": {"notes": ["The free electrons' plasma energy is 8.53 eV (8.8 across c and 8.0 along c). With the transitions between bands, the lowest plasmon lies at 11.62 eV, where the mean ε₁ rises through zero and ε₂, with the free electrons' part, is 0.95.", "The mean ε₂ of the transitions between bands is already over 1 at 0.3 eV, the lowest energy that is looked at, so no onset is given. A clear window, in which it stays under 1 just above the plasmon, is looked for only where the plasmon lies under 5 eV.", "At 633 nm, by axis, ε is −30 + 19i across c and −7.5 + 7.8i along c. Depending on the polarisation, it reflects 84% across c and 64% along c, a contrast of 20 points.", "The absorption of a small sphere of it in water has no strong, clear peak between 0.5 and 5 eV, but rises to 161 μm² per μm³ by 5 eV. The sphere's plasmon needs ε₁ near −3.5 and a small ε₂.", "From 2.36 eV to 2.94 eV, ε₁ is negative for one polarisation and positive for another. But to count as hyperbolic it has to be larger in size than ε₂ in both, and no such range is 0.05 eV wide. Within that stretch it comes nearest at 2.60 eV, where ε is −18 + 8.2i across c and 3.8 + 13i along c.", "The remaining notes are on the crystal's structure and ground state.", "Another structure of this formula, one from Alexandria in space group Amm2, lies 38 meV per atom below the crystal."]}, "run_times": {"this_property": ["r²SCAN single point with independent-particle optics (4 atoms, 686 k-points, 59 bands, k·p interpolation between the k-points): 58 s on 4 vCPUs (Intel Xeon)."]}}